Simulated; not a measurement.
{"formula": "Pa2AsON", "space_group": "P3m1", "property": "electric field gradients and quadrupole couplings", "method": {"name": "r²SCAN", "program": "dft", "known_error": "In our tests on 74 crystals, none a known magnet or with a U, 83 quadrupole couplings lay typically 10% from the measured ones, but small ones can be far off, and in four salts with nearly degenerate d orbitals Fe's Mössbauer splittings were mostly 1.6 to 3 times too large."}, "notes": ["The gradients are for atoms at rest. Vzz is the tensor's principal value of largest size. A coupling is the size of eQVzz/h, for the isotope's tabulated quadrupole moment Q (Stone, IAEA, INDC(NDS)-0833, 2021). A site's number counts its element's sites in the structure's order.", "Spin–orbit coupling is left out, which can move the gradients at and beside Pa. In our tests it moved some heavy elements' by next to nothing, and Bi's in Bi₂Se₃ by over half.", "The gradients are those of the magnetic state, whose order, uneven filling of the orbitals or slight distortion can give a site a gradient or an asymmetry that the structure's symmetry forbids. Where it makes a site's atoms differ, the largest is given. An NQR line leaves out the hyperfine field of that order, which would split it.", "The remaining notes are on the crystal's structure and ground state.", "Few compounds of Pa have been made, so a missing competing phase is likelier than usual.", "DFT can miss strong correlation in the 5f bands of protactinium, so the real states at the Fermi level may be quite different."], "caution": "Some of these results are doubtful; see the notes after them.", "structure": {"cell": {"a": 3.893, "c": 6.796}, "sites": [["Pa", "1a", 0, 0, 0], ["Pa", "1b", "1/3", "2/3", 0.4292], ["As", "1c", "2/3", "1/3", 0.7152], ["O", "1a", 0, 0, 0.3423], ["N", "1b", "1/3", "2/3", 0.1002]], "relaxed_in": "r²SCAN", "starting_structure": "a guess, made by putting other elements into another crystal's structure, and relaxing or resizing it with learned potentials"}, "values": {"sites": {"Pa1": {"Vzz_1e21_V_per_m2": null}, "Pa2": {"Vzz_1e21_V_per_m2": null}, "As": {"Vzz_1e21_V_per_m2": 1.04, "asymmetry": 0.0, "Vzz_axis": "along c", "isotope": "75As", "quadrupole_coupling_size_MHz": 7.82, "highest_NQR_line_MHz": 3.91}, "O": {"Vzz_1e21_V_per_m2": -0.25, "asymmetry": 0.0, "isotope": "17O", "quadrupole_coupling_size_MHz": 0.152, "highest_NQR_line_MHz": 0.046}, "N": {"Vzz_1e21_V_per_m2": -0.8, "asymmetry": 0.0, "isotope": "14N", "quadrupole_coupling_size_MHz": 0.396, "highest_NQR_line_MHz": 0.297}}}, "ground_state": {"method": "r²SCAN", "program": "dft", "energy_above_hull_meV_per_atom": 0, "magnetic_order": "ferrimagnetic"}, "notes_on_the_results": {"notes": ["In 10²¹ V/m², Vzz comes out as +14.1 (asymmetry 0.00) at Pa1 and +0.88 (asymmetry 0.00) at Pa2. That isn't given as a value, since the f shell may be partly filled, and this calculation can't be relied on for which of its orbitals are filled.", "By Löwdin's projections, As's p orbital along the axis of Vzz holds 1.19 electrons, and the two across it 1.22 each on average. These counts move charge from anions to cations, so they compare only between sites with like neighbours, and to about 0.03 electron. In our tests an imbalance of under 0.2 electron followed the gradient poorly.", "At O and N, a coarser mesh of k-points may change the gradient by up to a quarter, or by 0.04 × 10²¹ V/m² where it is small.", "The remaining notes are on the crystal's structure and ground state.", "DFT often gives a metal weak moments that the real one lacks, so this one's may not be real.", "Spin–orbit coupling takes the ground state's density of states at the Fermi level from 0.23 to 0.41 per eV per atom."]}, "run_times": {"this_property": ["r²SCAN single point with electric field gradients, 2 runs (5 atoms, spin-polarised): 2.1 min (2,560 k-points) and 3.7 min (5,184 k-points) on 16 vCPUs (Intel Xeon).", "r²SCAN single point (5 atoms, 1,352 k-points, spin-polarised): 3.1 min on 4 vCPUs (Intel Xeon).", "Together these used 1.8 vCPU-hours."]}}